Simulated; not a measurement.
{"formula": "LaAuS2", "space_group": "Pc", "property": "band gap under pressure", "method": {"name": "r²SCAN+rVV10, from cells of slightly less and more volume with the shape and atoms relaxed, at 0 K", "program": "dft", "known_error": "In our tests of r²SCAN on nine mostly stiff crystals without moments, the gap's dE/d ln V was on average 1.0 eV from the measured one and its dE/dP 7 meV per GPa, though a soft crystal's error per GPa can be many times that."}, "notes": ["The slopes leave out spin–orbit coupling, which can change them.", "The remaining notes are on the crystal's structure and ground state.", "The gap in r²SCAN+rVV10 is typically 20 to 30% too narrow, by our tests.", "With spin–orbit coupling a gap in r²SCAN+rVV10 is usually too narrow, so it needn't be nearer the real one than the gap without."], "caution": "Some of these results are doubtful; see the notes after them.", "values": {"gap_slope_with_pressure_meV_per_GPa": null, "gap_slope_with_log_volume_eV": null, "least_direct_gap_slope_with_log_volume_eV": null, "hydrostatic_bulk_modulus_GPa": null}, "structure": {"cell": {"a": 4.464, "b": 9.034, "c": 7.159, "beta": 129.67}, "sites": [["La", "2a", 0, 0.1423, 0], ["Au", "2a", 0.4356, 0.5, 0.1821], ["S", "2a", 0.4194, 0.3422, 0.9258], ["S", "2a", 0.4989, 0.0644, 0.4993]], "relaxed_in": "r²SCAN+rVV10", "starting_structure": "a calculated one from the Alexandria database"}, "ground_state": {"method": "r²SCAN+rVV10", "program": "dft", "energy_above_hull_meV_per_atom": 118, "band_gap_eV": 1.94, "band_gap_with_spin_orbit_eV": 1.83, "magnetic_order": "none"}, "notes_on_the_results": {"notes": ["Under pressure the structure rearranges, with atoms moving by up to 0.17 Å, so the numbers that follow may be far off, and don't count as results. With 2% less and more volume (steps of 0.02 in ln V), and the shape and atoms relaxed, the pressure changes by +0.71 and −0.67 GPa, which is a bulk modulus of 34.4 GPa. Each 1% of volume changes a by 0.26%, b by 0.62% and c by 0.05%, and the angles too. The r²SCAN+rVV10 gap changes by −4 meV when squeezed and by +4 meV when stretched, so dE/d ln V is 0.19 eV and dE/dP is −5.6 meV per GPa. The least direct gap changes by +21 meV when squeezed and by −15 meV when stretched, so its dE/d ln V is −0.90 eV and its dE/dP is 26.0 meV per GPa.", "The remaining notes are on the crystal's structure and ground state.", "Another structure of this formula, one from Alexandria in space group Pnnm, lies 60 meV per atom below the crystal."]}, "run_times": {"this_property": ["r²SCAN+rVV10 relaxation in a fixed cell, 7 runs (8 atoms, 168 k-points): from 14 s (1 step) to 44 s (5 steps) on 16 vCPUs (Intel Xeon), summing to 3.9 min.", "r²SCAN+rVV10 single point with band energies, 3 runs (8 atoms, 40 k-points, bands at 47 k-points): 25 to 28 s each on 4 vCPUs (Intel Xeon), summing to 80 s.", "Together these used 67 vCPU-minutes."]}}